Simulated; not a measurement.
{"formula": "Ba3In2O6", "space_group": "I4/mmm", "property": "point defect", "of": {"defect": "K on Ba's site", "site": ["Ba", "4e", 0, 0, 0.1831]}, "method": {"name": "r²SCAN supercell at one k-point, searched from several starting structures in PBEsol, relaxed in VASP, given its energies by single points in our DFT code, corrected for its size, and set against HSE06's band edges", "program": "VASP 6.6.1 for the supercells' structures, with our DFT code for their energies, our DFT code for the band edges and the permittivity, and pydefect 0.10.1 for the correction", "known_error": "Twenty-four acceptors' levels were 0.26 eV from measured ones on average, and mostly too deep, and localised holes were up to 0.8 eV too deep; formation energies were 0.5 eV off for Schottky and Frenkel pairs, nearly all in halides, and a like calculation of neutral oxygen vacancies was 0.8 eV off. All those tests but the oxygen vacancies' had VASP's energies for the supercells, and not our DFT code's. The cells weren't relaxed again in our DFT code, which would usually change the energies only slightly. A capture's relaxation and emission peak are more sensitive to that."}, "notes": ["Charges from +1 to −1 were calculated, in a supercell of 99 atoms whose images lie 12.6 Å apart. There, at one mean-value k-point, away from Γ, VASP relaxed nine defect structures with PBEsol, and then, with r²SCAN, the best at each charge that the defect held. A relaxation stops, often at its first step in the second functional, once it is predicted to gain under 4 meV more in the first or 8 meV in the second, and that gain is counted. One that runs out of steps may have up to 50 meV left. The size correction (after Kumagai and Oba) uses a static permittivity of 17 to 25 by axis. Of two sites it is on the one that is lowest at a charge of −1, by 0.33 eV in PBEsol. Its other charges were started only there, and on another site its levels may differ.", "Only the nearest neighbours are listed, so longer bonds may be left out.", "The remaining notes are on the crystal's structure and ground state.", "The gap of an oxide of Zn, Cd, In or tetravalent Sn in r²SCAN is often half the real one."], "caution": "Some of these results are doubtful; see the notes after them.", "structure": {"cell": {"a": 4.203, "c": 21.653}, "sites": [["Ba", "2a", 0, 0, 0], ["Ba", "4e", 0, 0, 0.1831], ["In", "4e", 0, 0, 0.3977], ["O", "4e", 0, 0, 0.3016], ["O", "8g", 0, 0.5, 0.084]], "relaxed_in": "r²SCAN", "starting_structure": "a measured one from the Crystallography Open Database"}, "values": {"host_band_gap_eV": 2.1, "stable_charges": null, "transition_levels": [{"charges": "0/-1", "above_valence_band_eV": null, "below_conduction_band_eV": null}], "formation_energy_with_fermi_level_at_valence_band_top_eV": {"+1": null, "0": 1.55, "-1": 1.96}, "formation_energy_with_fermi_level_in_mid_gap_eV": 0.91, "growth_for_these_energies": {"favours_the_defect": "most", "chemical_potentials_from_elements_at_0_K_eV": {"K": -1.72, "Ba": -4.42}, "in_equilibrium_with": ["O₂ gas at 1000 K and 1 bar", "solid BaO from the Materials Project", "solid KInO₂ from the Materials Project"]}, "unpaired_electrons": {"0": 1, "-1": 0}, "capture_of_a_carrier": {"charge_before": 0, "captures": "electron", "zero_phonon_line_eV": 1.68, "relaxation_energy_eV": 0.74, "mean_phonon_energy_meV": 42, "huang_rhys_factor": 17.6, "classical_barrier_to_nonradiative_capture_eV": 0.3, "emission_peak_if_radiative_eV": 0.94, "emission_width_at_300_K_eV": 0.51}}, "ground_state": {"method": "r²SCAN", "program": "our DFT code", "energy_above_hull_meV_per_atom": 0, "magnetic_order": "none"}, "notes_on_the_results": {"notes": ["Aligned by the mean electrostatic potential, HSE06's valence-band top lies 0.57 eV below r²SCAN's, and its conduction-band bottom 0.19 eV above r²SCAN's, whose gap is 1.33 eV with the supercell's settings. Unless it is said below, a deep level stays put while those edges move, so its depth changes by that edge's shift.", "The formation energies and levels are from single points in our DFT code with r²SCAN, at the same k-point, on the structures that VASP relaxed: the perfect cell's and the defect's at charges of +1 and −1, and also as the trapped hole distorts it. The elements' energies are our DFT code's too, as the chemical potentials are. The structures, the spins, the orbitals that decide which states count and the relaxation that follows a capture are VASP's. So are r²SCAN's own gap and band edges above, and the energy by which the perfect crystal traps a carrier, which therefore compares only roughly with the energies here.", "At the level (0/−1) the hole is localised on a single O (one with 3 Ba, 2 In and 1 K neighbours). Its energy is taken from the orbital that it empties, in the distorted cell with that orbital filled, since r²SCAN would spread it out, and moves with the valence-band top from r²SCAN to HSE06. It isn't known whether the defect can turn positive, since no starting structure put a second hole into the first one's distortion.", "At a charge of −1, it has 9 O at 2.61 to 3.16 Å, where Ba had 9 O at 2.57 to 3.00 Å. At a charge of 0 the defect has the localised hole. 59% of its orbital is on one O, with 20% in all on two more O nearby. The first O's 2 bonds to In, of 2.13 Å, lengthen by 0.08 Å, its 3 bonds to Ba, of 2.73 to 2.99 Å, lengthen by between 0.03 and 0.13 Å, and its bond to K, of 3.07 Å, shortens by 0.02 Å.", "At a charge of +1 it or the atoms near it can rearrange, but the best such structure that was found didn't come out stable: it has 7 O at 2.49 to 3.11 Å, where Ba had 9 O at 2.57 to 3.00 Å (of which 2 O are now 3.25 to 3.64 Å away), and lies 0.3 Å off the site, and one O atom has moved 2.7 Å off its site.", "At a charge of 0 the defect can capture an electron from the conduction-band bottom, which frees 1.68 eV. The atoms then move, by 2.8 amu^½ Å in mass-weighted distance, and give 0.74 eV to phonons, so the emission peaks at 0.94 eV. Of that relaxation, 0.28 eV is the correction for the cell's size, mostly for the ions' polarisation beyond it. The motion and its forces are only those within the cell. By the forces that set off that motion, the phonons' mean energy is 42 meV, and so the Huang–Rhys factor is 18. That makes the band 0.42 eV wide at half its height in the cold, and 0.51 eV at 300 K. The two states' parabolas cross 0.30 eV up, which is the classical barrier to capture without light. Any error in HSE06's gap passes into these energies. Stiff modes rule the phonons' mean energy, so the Huang–Rhys factor is a lower bound. In our tests in GaN, this method's emission peaks were 0.15 to 0.9 eV too low.", "By this method a hole also traps itself in the perfect crystal, by 0.18 eV, so no more than the rest of its depth binds it to the defect.", "O₂ is taken as no richer than at 1000 K and 1 bar, and all else is at 0 K. With the Fermi level less than 0.14 eV below the conduction-band bottom its energy is below zero, so it would form until it had pushed the Fermi level back.", "With two or more holes, this defect may have a lower structure than the search found, since two O atoms can then bond, and not every pair was tried. So the values that this is likeliest to change aren't given, and the others are for the structures that were found."]}, "run_times": {"this_property": ["Our DFT code, r²SCAN single point, 5 runs: from 6 s (11 atoms, 64 k-points) to 81 s (99 atoms, 1 k-point, charged cell) on 4 vCPUs, summing to 4.2 min.", "Our DFT code, HSE06 single point with band energies (11 atoms, 147 k-points, bands at 2 k-points): 84 s on 16 vCPUs (AMD EPYC).", "Our DFT code, r²SCAN single point with band energies, 2 runs (11 atoms, 147 k-points): 13 s (bands at 19 k-points) and 22 s (bands at 4 k-points) on 4 vCPUs (Intel Xeon).", "Our DFT code, r²SCAN DFPT Γ-point phonons, permittivity and Born charges with their ground state (11 atoms, 100 k-points, further k-points of its own for the field's response): 35 s on 16 vCPUs (AMD EPYC).", "pydefect, finite-size charge corrections, 18 runs: 2 to 6 s each on 4 vCPUs, summing to 48 s.", "Its runs, timed or not, include those on the perfect crystal, and any on an element, but not those behind its hull of competing phases."]}}